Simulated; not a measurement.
{"formula": "InBr", "space_group": "Cmcm", "property": "the electronic and static permittivities, Born charges and optical vibrations at Γ", "method": {"name": "the dielectric response, starting from the crystal as relaxed in r²SCAN+D3", "program": "our DFT code", "run_in": "r²SCAN+D3", "as_run": ["Our DFT code calculated the response to a field and the vibrations at Γ by perturbation theory in r²SCAN+D3, for the relaxed crystal."], "by_quantity": ["birefringence: r²SCAN+D3, of the electrons alone, at long wavelengths; in size", "refractive index: r²SCAN+D3, of the electrons alone, at long wavelengths"], "in_general": "Perturbation theory gives the electronic permittivity and, except in most magnets, the Born charges. Where it can't take the ground state's functional, another stands in. Harmonic vibrations give the ions' part. Against measurements, r²SCAN's electronic permittivity was typically 5% off (HSE06's 2%), at worst 31% high or 66% low, and the top frequency 3%. Across 120 crystals, r²SCAN's static permittivity was typically 4% off below 20, and 21% above. Our DFT code gives the electrons' response and force constants. A repeat uses VASP. Our own scripts take slopes where runs give only forces or Berry phases, impose symmetry and sum rules, find the modes, and apply Gonze and Lee's formulas.", "caveats": ["In our tests r²SCAN's ε∞ was 7% above measurement in GaAs, but 29% in Cu₂O, whose band edge has d states."]}, "notes": ["Our DFT code calculated the response to a field and the vibrations at Γ by perturbation theory in r²SCAN+D3, for the relaxed crystal."], "caution": "Some of these results are doubtful; see the notes after them.", "values": {"electronic_permittivity": 7.31, "static_permittivity": 49.0, "refractive_index": 2.703, "birefringence": 0.34, "lowest_optical_vibration_at_Γ_in_cm⁻¹": 21, "highest_vibration_at_Γ_without_the_longitudinal_shift_in_cm⁻¹": 101, "highest_vibration_at_Γ_with_the_longitudinal_shift_in_cm⁻¹": 140}, "structure": {"cell": {"a": 4.539, "b": 12.247, "c": 4.524}, "sites": [["In", "4c", 0, 0.1049, 0.25], ["Br", "4c", 0, 0.3482, 0.25]], "relaxed_in": "r²SCAN+D3", "starting_structure": "a measured one from the Crystallography Open Database"}, "notes_on_the_results": {"notes": ["Electronic permittivity ε∞, with the ions held: 6.34 along a, 7.42 along b and 8.16 along c, with a mean of 7.31. Well below the gap and above the vibrations, the mean gives a refractive index of 2.703, and the birefringence is 0.340. In r²SCAN+D3, whose gaps are usually too narrow, the least direct gap is only 1.50 eV, so the index and the figures that follow from it may be too large. In our tests r²SCAN's ε∞ was 7% above measurement in GaAs, but 29% in Cu₂O, whose band edge has d states.", "Born charges in e, as means over directions: In +2.39, Br −2.39.", "Static permittivity, with the ions free and the cell held: 36.1 along a, 28.9 along b and 82.0 along c, with a mean of 49.0. Of the 41.7 that the ions add to the mean, 24.6 comes from the vibration at 36 cm⁻¹ (kinetic energy 59% Br and 41% In), 9.92 from that at 53 cm⁻¹ (59% Br and 41% In) and 7.16 from that at 71 cm⁻¹ (59% Br and 41% In). The polar vibrations' mean frequency, weighted by what each adds and taken over inverse squares, is 42 cm⁻¹.", "Optical vibrations at Γ, without the longitudinal shift, in cm⁻¹: 21, 36*, 50, 53*, 71*, 72, 72, 75, 101. Those marked * are infrared-active. The lowest one's kinetic energy is 99% In, and the highest one's 55% Br and 45% In. With the field that a long polar wave brings, the highest frequency in any direction is 140 cm⁻¹."], "on_the_method": {"caveats": ["In r²SCAN+D3, whose gaps are usually too narrow, the least direct gap is only 1.50 eV, so the index and the figures that follow from it may be too large."]}}, "run_times": {"this_calculation": ["Our DFT code, r²SCAN+D3 DFPT Γ-point phonons, permittivity and Born charges with their ground state (4 atoms, 200 k-points, 800-point k-mesh for the field's response in a reduced basis): 55 s on 16 vCPUs (AMD EPYC)."]}}